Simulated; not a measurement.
{"formula": "Ti4Cu2O", "space_group": "Fd-3m", "property": "surface energy and work function", "of": {"face": "(1 1 1)", "terminations": ["3 Ti, with TiO3 at 0.38 Å beneath it as cut", "3 Cu, with 3 Ti at 0.11 Å beneath it as cut"]}, "method": {"name": "r²SCAN on a slab", "program": "dft", "known_error": "In our r²SCAN tests on four faces of Fe and Ni, work functions were 0.25 to 1.0 eV too low, and Fe's mean surface energy matched measurement; other magnets' are untested."}, "notes": ["Those differ slightly, which adds to the error of any difference between the runs, and can by itself fail a check.", "The slab was started in the crystal's magnetic order, and no other was tried at the face.", "The surface stress is rough: in our test on one face of a metal, it went from 0.8 to 1.9 N/m with the mesh and the thickness.", "The moments are sizes, for each element's outermost atoms, however deep those lie. Each is within a sphere whose radius is about 0.4 of its atom's shortest bond, so a change in that bond at the face changes the value by that alone.", "The cut breaks 26.7 Ti–Cu (2.47 to 2.98 Å), 26.7 Ti–Ti (2.95 to 3.04 Å) and 5.3 Ti–O (2.12 Å) bonds per nm², for the two new faces together.", "The slab's two sides differ, so its energy and stress are their means, and any pair of numbers is in the order of the terminations.", "The slab is bare and stoichiometric. A learned potential (PET-OMat) chose its cut and starting positions, from which r²SCAN relaxed it, with its middle held. A reconstruction may have been missed, and no other thickness was tried.", "The remaining notes are on the crystal's structure and ground state.", "r²SCAN can give a metal moments that are too large, or that the real one lacks, and can choose the wrong order."], "caution": "The crystal's structure or ground state is in some doubt; see the notes after the results.", "structure": {"origin_choice": 2, "cell": {"a": 11.39}, "sites": [["Ti", "16c", 0, 0, 0], ["Ti", "48f", 0.4417, 0.125, 0.125], ["Cu", "32e", 0.2089, 0.2089, 0.2089], ["O", "16d", 0.5, 0.5, 0.5]], "relaxed_in": "r²SCAN", "starting_structure": "a measured one from the Crystallography Open Database", "slab": {"atoms": 56, "thickness_A": 13.2, "surface_cell": {"a": 8.05, "b": 8.05, "gamma": 120.0}}}, "values": {"mean_surface_energy_J_per_m2": 2.09, "work_function_eV": [3.47, 4.39], "mean_tensile_surface_stress_averaged_over_directions_N_per_m": 2.3, "outer_atoms_move_out_from_slab_middle_A": [{"Ti": -0.17}, {"Cu": 0.1}], "moment_within_spheres_of_topmost_atoms_μB": [{"Ti": 0.4}, {"Ti": 0.94}], "their_moment_within_spheres_in_the_crystal_μB": [{"Ti": 0.38}, {"Ti": 0.38}]}, "ground_state": {"method": "r²SCAN", "program": "dft", "energy_above_hull_meV_per_atom": 0, "magnetic_order": "ferromagnetic", "kind_of_order_is_decided_in_this_method": false}, "notes_on_the_results": {"notes": ["The remaining notes are on the crystal's structure and ground state.", "The magnetic order is undecided, since the lowest states are too close to rank with confidence."]}, "run_times": {"this_property": ["The learned potential PET-OMat, first guess at the structure, which DFT may not use (28 atoms): 8 s on 4 vCPUs (Intel Xeon).", "The learned potential PET-OMat, screening and relaxations of candidate slabs, 3 runs (at most 96 atoms): from 51 s (1 face) to 1.9 min (4 faces) on 16 vCPUs (AMD EPYC), summing to 3.7 min.", "r²SCAN relaxation in a fixed cell, 2 runs (56 atoms, 25 k-points, spin-polarised, cell with vacuum): 2.7 min (5 steps) and 6.1 min (6 steps) on 16 vCPUs (AMD EPYC).", "r²SCAN single point (56 atoms, 49 k-points, spin-polarised, cell with vacuum): 10 min on 16 vCPUs (AMD EPYC).", "r²SCAN single point (28 atoms, 490 k-points, spin-polarised): 6 s on one H100 GPU.", "r²SCAN single point, 5 runs (spin-polarised): from 3.0 min (28 atoms, 588 k-points) to 7.7 min (56 atoms, 49 k-points, cell with vacuum) on 16 vCPUs (AMD EPYC), summing to 22 min.", "r²SCAN single point (84 atoms, 35 k-points, spin-polarised, cell with vacuum): 11 min on 32 vCPUs (AMD EPYC).", "r²SCAN relaxation in a fixed cell, with its SCF unconverged, 2 runs (spin-polarised, cell with vacuum): 38 min (56 atoms, 25 k-points) and 2.8 h (84 atoms, 20 k-points, 3 steps) on 16 vCPUs (AMD EPYC).", "r²SCAN relaxation in a fixed cell (56 atoms, 25 k-points, spin-polarised, cell with vacuum, 7 steps): 2.9 h on 32 vCPUs (AMD EPYC).", "r²SCAN relaxation in a fixed cell (84 atoms, 20 k-points, spin-polarised, cell with vacuum, 6 steps): 34 min on one H100 GPU.", "r²SCAN relaxation in a fixed cell (84 atoms, 20 k-points, spin-polarised, cell with vacuum, 8 steps): 4.1 h on 16 vCPUs (AMD EPYC).", "Together these used 232 vCPU-hours and 34 min of an H100.", "These runs were for 5 cuts of its faces together."]}}